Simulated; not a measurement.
{"formula": "Nb9PdAs7", "space_group": "P-6", "property": "orbital make-up of the electronic states", "method": {"name": "r²SCAN, with Löwdin's projections of the states", "program": "our DFT code", "known_error": "In our tests on 61 crystals, our DFT code and VASP agreed within 0.05 eV on a centre and 1 point on a share nine times in ten, but another choice of orbitals often changes a share by 10 to 60% of itself, and typically moves a centre by 0.1 eV, or by 0.3 for an early metal's d and 0.7 for a metal's p."}, "notes": ["Our DFT code projects the states on free atoms' orbitals, made orthogonal by Löwdin's method, and our own script averages over energy, so counts and shares are approximate.", "A shell's centre is the mean energy of the middle 80% of its filled states, over all its element's atoms, and its marks are the means around their 10% and 90% points. Its count includes its share of the bonds, so a formally empty shell has one too.", "Energies are from the Fermi level, and states are counted down to −12 eV, or −17 for Nb 4d, As 4s and As 4p. A shell may have gaps between its marks, so its centre is a mean and needn't be a level. Weight in a distant band can pull a mark far out, and the centre too.", "Densities of states are of both spins, and are converged to about 5%, except beside narrow peaks and in dips. Those at the Fermi level are averaged over about 0.1 eV, so beside a steep edge they take in its tail.", "The rest of the states lies in shells that aren't named, such as most elements' outer s, or in no orbital, as between the atoms. Most metals' empty p shells aren't projected on, so their neighbours' counts and shares take in part of that weight."], "structure": {"cell": {"a": 16.726, "c": 3.569}, "sites": [["Nb", "3j", 0.018, 0.4681, 0], ["Nb", "3j", 0.2064, 0.6707, 0], ["Nb", "3j", 0.3624, 0.34, 0], ["Nb", "3j", 0.4056, 0.1601, 0], ["Nb", "3j", 0.5782, 0.3786, 0], ["Nb", "3k", 0.0084, 0.3124, 0.5], ["Nb", "3k", 0.046, 0.1335, 0.5], ["Nb", "3k", 0.1312, 0.7787, 0.5], ["Nb", "3k", 0.2612, 0.1716, 0.5], ["Pd", "3k", 0.18, 0.5181, 0.5], ["As", "1a", 0, 0, 0], ["As", "1d", "1/3", "2/3", 0.5], ["As", "1f", "2/3", "1/3", 0.5], ["As", "3j", 0.0433, 0.8232, 0], ["As", "3j", 0.1396, 0.4005, 0], ["As", "3j", 0.2188, 0.0396, 0], ["As", "3k", 0.0706, 0.5986, 0.5], ["As", "3k", 0.4471, 0.2918, 0.5], ["As", "3k", 0.4902, 0.1122, 0.5]], "relaxed_in": "r²SCAN", "starting_structure": "a measured one from the Crystallography Open Database"}, "values": {"filled_shells": {"Nb 4d": {"electrons_per_atom": 4.4, "centre_eV": -2.76, "lower_mark_eV": -7.1, "upper_mark_eV": -0.6}, "Pd 4d": {"electrons_per_atom": 9.1, "centre_eV": -4.05, "lower_mark_eV": -5.9, "upper_mark_eV": -1.8}, "As 4s": {"electrons_per_atom": 1.4, "centre_eV": -12.28, "lower_mark_eV": -13.1, "upper_mark_eV": -9.3}, "As 4p": {"electrons_per_atom": 3.5, "centre_eV": -4.5, "lower_mark_eV": -6.4, "upper_mark_eV": -2.2}}, "states_at_the_fermi_level_per_eV_per_atom": 0.43, "mean_states_per_eV_per_atom_in_ranges_from_the_fermi_level": {"−1.5 to 0 eV": 0.57, "−0.3 to 0 eV": 0.48, "0 to 0.3 eV": 0.43, "0 to 1.5 eV": 0.64}, "shares_at_the_fermi_level_percent": {"Nb 4d": 83, "As 4p": 8, "Pd 4d": 4, "As 4s": 1, "the rest": 3}, "states_at_the_fermi_level_per_eV_per_atom_of_its_element": {"Nb 4d": 0.67, "Pd 4d": 0.29, "As 4s": 0.012, "As 4p": 0.085}}, "ground_state": {"method": "r²SCAN", "program": "our DFT code", "energy_above_hull_meV_per_atom": 36, "magnetic_order": "none"}, "notes_on_the_results": {"notes": ["Within 1.5 eV of the Fermi level the density of states, per eV and atom and averaged over about 0.1 eV, is highest (1.04) at −1.05 eV. It stays above half of that from −1.68 to −0.88 eV, which reaches beyond those 1.5 eV. Within 1.5 eV of the Fermi level it is lowest (0.38) at −0.75 eV."]}, "run_times": {"this_property": ["Our DFT code, r²SCAN single point with density of states (51 atoms, 90 k-points, 450-point k-mesh for the density of states): 17 min on 16 vCPUs (AMD EPYC)."]}}